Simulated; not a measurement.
{"formula": "TiNbPdCu", "space_group": "P4mm", "property": "electric field gradients and quadrupole couplings", "method": {"name": "r²SCAN", "program": "our DFT code", "known_error": "In our tests on 74 crystals, 83 quadrupole couplings of various elements lay typically 10% from the measured ones, and within 25% four times in five, though small ones can be far off."}, "notes": ["The gradients are for atoms at rest. Vzz is the tensor's principal value of largest size. A coupling is the size of eQVzz/h, for the isotope's tabulated quadrupole moment Q (Stone, IAEA, INDC(NDS)-0833, 2021).", "The gradient at Pd is what is left of large parts that cancel. In our repeats of gradients over 0.3 × 10²¹ V/m² that passed our other checks, our DFT code's and VASP's sizes differed by over a quarter at 3 of 36 sites of Pd and 12 of 55 of Pt."], "caution": "Some of these results are doubtful; see the notes after them.", "structure": {"cell": {"a": 3.164, "c": 6.103}, "sites": [["Ti", "1a", 0, 0, 0], ["Nb", "1b", 0.5, 0.5, 0.2935], ["Pd", "1b", 0.5, 0.5, 0.7676], ["Cu", "1a", 0, 0, 0.5317]], "relaxed_in": "r²SCAN", "starting_structure": "a calculated one from the Alexandria database"}, "values": {"sites": {"Ti": {"Vzz_1e21_V_per_m2": 1.41, "asymmetry": 0.0, "isotope": "49Ti", "quadrupole_coupling_size_MHz": 8.39, "highest_NQR_line_MHz": 1.8}, "Nb": {"Vzz_1e21_V_per_m2": 2.94, "asymmetry": 0.0, "isotope": "93Nb", "quadrupole_coupling_size_MHz": 22.8, "highest_NQR_line_MHz": 3.79}, "Pd": {"Vzz_1e21_V_per_m2": -6.42, "asymmetry": 0.0, "isotope": "105Pd", "quadrupole_coupling_size_MHz": 103, "highest_NQR_line_MHz": 30.8}, "Cu": {"Vzz_1e21_V_per_m2": -1.03, "asymmetry": 0.0, "Vzz_axis": "along c (towards a neighbouring Ti)", "isotope": "63Cu", "quadrupole_coupling_size_MHz": 5.49, "highest_NQR_line_MHz": 2.74}}}, "ground_state": {"method": "r²SCAN", "program": "our DFT code", "energy_above_hull_meV_per_atom": 87, "magnetic_order": "none"}, "notes_on_the_results": {"notes": ["By Löwdin's projections, Cu's d orbitals hold 9.65 electrons, and dxy + dx²−y² − (dxz + dyz)/2 − dz² is +0.01, with z along the axis of Vzz. These counts move charge from anions to cations, so they compare only between sites with like neighbours, and to about 0.03 electron. A positive imbalance makes Vzz more positive, but uneven p orbitals, which aren't counted, often outweigh it.", "At Ti, Nb and Pd, a coarser mesh of k-points may change the gradient by up to a quarter, or by 0.04 × 10²¹ V/m² where it is small."]}, "run_times": {"this_property": ["Our DFT code, r²SCAN single point with electric field gradients (4 atoms, 16,250 k-points): 27 s on 16 vCPUs (AMD EPYC).", "Our DFT code, r²SCAN single point with electric field gradients (4 atoms, 6,084 k-points): 46 s on 4 vCPUs (Intel Xeon).", "Our DFT code, r²SCAN single point (4 atoms, 3,388 k-points): 29 s on 4 vCPUs (AMD EPYC).", "Together these used 12 vCPU-minutes."]}}